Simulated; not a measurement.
{"material": "amorphous SiO₂/largely crystalline HfO₂ with an oxide layer of 75% Dy and 25% Ti", "family": "dipole layers between amorphous silica and largely crystalline hafnia", "design": {"dopant": "Dy", "codopant": "Ti", "share": 25}, "added_cations_1e14_per_cm2": {"Dy": 5.44, "Ti": 1.81}, "method": "Learned potentials made this structure. NEP89 quenched the two films, and PET-MAD relaxed them, and then, with every mass set to 25 u, melted the middle of the stack at 5000 K, held it at 3200 K for 4.5 ps, cooled it to 1400 K in 9 ps and then to 100 K, and relaxed it. r²SCAN in our DFT code at 500 eV (PAW, Γ point, dipole correction) then relaxed it for up to 12 steps, towards 0.12 eV/Å. Atoms tagged 0 stayed where the potentials put them, and those tagged 2 moved as one body. The undoped stacks' and crystalline oxides' values were calculated beforehand in our DFT code, with the same PAW files. A threshold shift is the vacuum step of a blank, which is the same stack with a layer of HfO₂, less this stack's. The learned potential is poor for open 4f shells, so it melted Y in place of Dy, and only the DFT relaxation tells the two apart. There Dy is trivalent, with its 4f electrons held in the core, so their levels are left out of the gap.", "check_against_measurements": "This method missed its check: for six elements, differences between mean shifts were 0.32 V off, where 0.25 was allowed and predicting no change gives 0.44. That supports a large change's direction, and not its size. The other quantities are unchecked. Measured with Dy alone, in other stacks: about −0.25 V from a 1 nm cap, of which an unknown share reached the interface (Van Elshocht et al., Journal of Vacuum Science and Technology B 27, 209, 2009). Measured with Ti alone, in other stacks: about +0.25 V for 1 nm of its oxide (Maeng et al., Applied Physics Letters 96, 082905, 2010).", "limits": "There is no silicon channel, gate metal or fixed charge, and the layer was put at the interface by hand. The potentials have no explicit long-range electrostatics. PET-MAD's energies favour large dipoles more than r²SCAN's do, so it probably exaggerates differences between layers. The slab's free faces can set its gap. The melt's height is fixed by an assumed volume for each oxide, which the added thickness mostly repeats.", "note": "This is one small glass. Its step scatters from glass to glass by 0.6 to 1.2 V, depending on the layer, so only the mean of many is a prediction. A state's shares are as our DFT code divides it among the atoms, and another division would give other shares.", "caution": "Some of these results are doubtful; see the notes after them.", "zero_of_the_shifts": "The blank only adds HfO₂ to HfO₂, which should shift nothing, yet its vacuum step lies 0.26 ± 0.05 V from that of the stack with no layer, for an unknown cause. So the zero of these shifts is unsure by about that much, and those from the blank were mostly more negative than the measured ones. This layer's mean shift is negative from the blank and positive from the stack with no layer, so the calculation doesn't show which way it moves a threshold.", "threshold_shift_of_all_cells_V": {"mean": -0.188, "standard_error": 0.069, "cells": 127, "mean_from_the_stack_with_no_layer": 0.077}, "r2SCAN": {"vacuum_step_hafnia_less_silica_eV": -0.843, "slab_gap_eV": 3.61, "highest_filled_state_shares": {"Si": 0.0, "O": 0.94, "Hf": 0.04, "Dy": 0.01, "Ti": 0.01}, "lowest_empty_state_shares": {"Si": 0.0, "O": 0.2, "Hf": 0.04, "Dy": 0.0, "Ti": 0.76}, "threshold_shift_V": -0.118, "largest_force_left_eV_per_angstrom": 0.07, "dopants": {"Dy": {"effective_coordination_number": 5.05, "oxygen_bond_angstrom": 2.256, "share_of_its_oxygens_on_Si": 0.64, "share_of_its_oxygens_on_Hf": 0.44}, "Ti": {"effective_coordination_number": 4.86, "oxygen_bond_angstrom": 1.911, "share_of_its_oxygens_on_Si": 0.11, "share_of_its_oxygens_on_Hf": 0.78}}, "Si_O_Si_bridges": 39, "oxygens_on_one_Si": 18, "O_O_bonds": 0}, "structure_from_the_learned_potentials": {"cell_angstrom": [10.5, 10.5, 29.0], "elements": "Si O Si O O Si Si O Si O O O O Si O Si O O O O Si O Si O O Si Si Si O O O O Si O O Si O O O Si O O O Si O Si O O O O O O O Si Si O O O O O O O Si Si Si O Si O O Si O O Hf Hf Hf Hf Hf O O O Hf Hf O Hf Hf O O O O O O Hf O O O O O O Hf Hf O Hf O O O O O O Hf O O O Hf O Hf O Hf Hf O O O O O Hf O Hf O O O O O Hf Hf O Hf Hf O O O O O O O O O Dy O O O Ti O O Dy Dy O O Ti Dy Dy O Dy O O O O", "tags": "111100101001000000000101111000010101001010100010101100110001111111110011222122222111221121121212111112121112121222121121221212121221122121112122111111111111111111111", "positions_angstrom": [[7.731, 4.999, 9.152], [2.305, 2.915, 11.656], [0.69, 10.189, 15.027], [0.767, 6.45, 15.076], [0.617, 8.298, 5.856], [5.634, 7.336, 8.536], [6.077, 4.225, 11.723], [6.863, 6.361, 8.986], [0.079, 5.985, 16.455], [8.092, 10.269, 7.932], [0.619, 5.64, 5.991], [4.605, 7.63, 9.873], [3.835, 1.949, 5.365], [0.667, 4.243, 6.822], [4.625, 6.351, 7.71], [8.202, 0.136, 6.338], [4.425, 3.103, 7.607], [7.179, 9.641, 5.526], [0.771, 4.534, 8.42], [8.822, 2.155, 8.566], [4.677, 1.736, 8.445], [7.099, 4.167, 10.426], [8.435, 2.931, 7.199], [2.134, 8.752, 9.944], [6.925, 4.01, 13.17], [6.69, 5.16, 14.386], [3.682, 2.097, 11.378], [1.352, 7.004, 6.452], [7.817, 1.752, 6.215], [5.42, 7.312, 5.364], [9.778, 3.491, 6.499], [10.014, 10.11, 11.704], [3.579, 0.453, 6.008], [10.25, 2.103, 11.542], [2.006, 3.444, 6.389], [2.985, 7.415, 10.521], [9.753, 10.49, 5.857], [1.272, 7.04, 8.085], [3.225, 7.758, 12.087], [5.799, 8.831, 5.93], [4.999, 3.016, 11.735], [2.869, 7.014, 5.903], [0.299, 4.526, 11.183], [7.788, 0.97, 8.98], [6.238, 1.427, 8.769], [0.658, 9.84, 6.353], [9.274, 5.51, 9.441], [2.009, 0.063, 5.799], [10.027, 8.295, 9.781], [0.725, 9.852, 7.962], [8.067, 0.693, 10.53], [1.059, 6.307, 17.727], [3.978, 0.544, 7.586], [3.627, 3.347, 6.211], [9.544, 8.538, 11.352], [1.807, 9.074, 14.468], [5.976, 8.555, 7.523], [4.214, 4.76, 5.612], [7.401, 4.099, 7.722], [0.041, 7.773, 12.362], [8.009, 8.29, 11.747], [3.812, 1.852, 9.78], [0.773, 3.272, 12.091], [0.448, 5.292, 9.802], [9.107, 0.999, 11.762], [5.459, 5.686, 11.893], [0.88, 8.498, 8.911], [0.636, 3.635, 13.629], [4.566, 9.791, 5.448], [4.319, 6.324, 6.108], [9.161, 6.829, 16.6], [1.895, 6.194, 10.256], [7.01, 4.161, 22.104], [9.597, 2.407, 23.203], [4.347, 9.41, 23.195], [5.353, 5.662, 19.409], [9.599, 9.407, 23.2], [8.45, 0.661, 23.628], [5.6, 5.908, 21.62], [2.879, 5.91, 21.815], [1.763, 4.16, 22.107], [8.012, 7.704, 18.162], [4.438, 7.509, 19.619], [0.24, 2.482, 19.532], [9.596, 5.906, 23.202], [5.641, 4.163, 23.579], [9.739, 9.466, 15.033], [6.504, 9.021, 17.694], [0.39, 7.662, 23.569], [6.823, 4.161, 19.969], [3.855, 1.986, 18.678], [1.763, 7.661, 22.099], [9.55, 7.54, 19.507], [8.449, 4.16, 23.631], [3.557, 0.574, 16.186], [0.39, 4.156, 23.576], [5.339, 3.884, 17.685], [0.854, 0.56, 16.41], [2.879, 7.688, 18.3], [2.522, 0.596, 17.792], [1.443, 9.238, 18.099], [7.012, 7.655, 22.1], [7.357, 6.566, 13.993], [2.876, 2.412, 21.819], [6.423, 0.622, 19.911], [9.042, 2.06, 15.927], [10.056, 4.443, 16.525], [0.352, 2.402, 21.621], [5.708, 2.509, 19.417], [8.131, 5.906, 21.809], [6.928, 7.733, 19.954], [5.597, 2.418, 21.619], [7.013, 0.66, 22.101], [2.876, 9.411, 21.807], [0.04, 9.547, 19.405], [5.639, 0.662, 23.568], [8.089, 4.192, 17.578], [5.556, 9.27, 19.511], [8.45, 7.653, 23.628], [1.588, 4.218, 19.916], [8.126, 2.412, 21.814], [3.2, 7.664, 23.626], [7.396, 2.339, 18.016], [4.347, 2.412, 23.205], [1.594, 7.505, 20.018], [1.761, 0.66, 22.101], [1.473, 2.55, 17.976], [3.2, 0.659, 23.626], [7.423, 4.243, 15.566], [0.349, 9.411, 21.615], [5.64, 7.661, 23.572], [8.374, 0.678, 17.215], [7.387, 2.146, 14.653], [3.199, 4.164, 23.636], [4.348, 5.911, 23.205], [0.272, 5.941, 19.582], [5.599, 9.406, 21.612], [3.534, 5.645, 18.279], [4.261, 4.031, 19.988], [1.407, 0.677, 19.952], [0.356, 5.906, 21.622], [9.558, 4.236, 19.095], [0.39, 0.655, 23.575], [8.123, 9.408, 21.818], [2.931, 3.723, 16.293], [5.036, 9.606, 15.965], [0.908, 0.844, 13.896], [3.9, 9.676, 18.49], [7.038, 5.876, 18.008], [3.066, 3.807, 18.51], [3.569, 0.667, 12.09], [4.94, 8.429, 14.109], [9.436, 7.522, 14.231], [3.042, 7.25, 14.474], [9.532, 0.985, 19.043], [5.116, 5.31, 14.866], [4.691, 3.784, 15.954], [1.879, 9.928, 12.396], [0.82, 2.709, 15.529], [3.574, 7.855, 16.442], [5.922, 7.701, 12.346], [8.184, 1.31, 13.045], [9.112, 9.406, 17.887], [5.42, 2.485, 14.977], [6.985, 0.469, 15.758]]}, "structure_after_r2SCAN": {"cell_angstrom": [10.5, 10.5, 29.0], "elements": "Si O Si O O Si Si O Si O O O O Si O Si O O O O Si O Si O O Si Si Si O O O O Si O O Si O O O Si O O O Si O Si O O O O O O O Si Si O O O O O O O Si Si Si O Si O O Si O O Hf Hf Hf Hf Hf O O O Hf Hf O Hf Hf O O O O O O Hf O O O O O O Hf Hf O Hf O O O O O O Hf O O O Hf O Hf O Hf Hf O O O O O Hf O Hf O O O O O Hf Hf O Hf Hf O O O O O O O O O Dy O O O Ti O O Dy Dy O O Ti Dy Dy O Dy O O O O", "tags": "111100101001000000000101111000010101001010100010101100110001111111110011222122222111221121121212111112121112121222121121221212121221122121112122111111111111111111111", "positions_angstrom": [[7.726, 4.98, 9.145], [2.423, 2.908, 11.66], [0.808, 9.714, 14.985], [1.126, 5.904, 14.828], [0.617, 8.298, 5.856], [5.634, 7.336, 8.536], [6.132, 4.013, 11.686], [6.863, 6.361, 8.986], [0.471, 5.422, 16.22], [8.092, 10.269, 7.932], [0.619, 5.64, 5.991], [4.603, 7.568, 9.861], [3.835, 1.949, 5.365], [0.667, 4.243, 6.822], [4.625, 6.351, 7.71], [8.202, 0.136, 6.338], [4.425, 3.103, 7.607], [7.179, 9.641, 5.526], [0.771, 4.534, 8.42], [8.822, 2.155, 8.566], [4.677, 1.736, 8.445], [7.075, 4.082, 10.339], [8.435, 2.931, 7.199], [2.137, 8.671, 9.937], [7.139, 3.738, 12.973], [7.052, 4.734, 14.295], [3.715, 1.974, 11.359], [1.352, 7.004, 6.452], [7.817, 1.752, 6.215], [5.42, 7.312, 5.364], [9.778, 3.491, 6.499], [10.178, 9.926, 11.574], [3.579, 0.453, 6.008], [10.426, 1.914, 11.401], [2.006, 3.444, 6.389], [2.993, 7.31, 10.47], [9.753, 10.49, 5.857], [1.272, 7.04, 8.085], [3.211, 7.615, 12.034], [5.799, 8.831, 5.93], [5.093, 2.781, 11.713], [2.869, 7.014, 5.903], [0.334, 4.402, 11.209], [7.788, 0.97, 8.98], [6.238, 1.427, 8.769], [0.658, 9.84, 6.353], [9.269, 5.452, 9.504], [2.009, 0.063, 5.799], [10.018, 8.193, 9.678], [0.725, 9.852, 7.962], [8.154, 0.608, 10.489], [1.483, 5.68, 17.482], [3.978, 0.544, 7.586], [3.627, 3.347, 6.211], [9.64, 8.374, 11.27], [1.787, 8.55, 14.372], [5.976, 8.555, 7.523], [4.214, 4.76, 5.612], [7.401, 4.099, 7.722], [0.164, 7.56, 12.201], [8.121, 8.146, 11.674], [3.788, 1.81, 9.753], [0.856, 3.108, 12.049], [0.445, 5.21, 9.838], [9.289, 0.813, 11.647], [5.442, 5.44, 11.916], [0.887, 8.477, 8.88], [0.692, 3.257, 13.611], [4.566, 9.791, 5.448], [4.319, 6.324, 6.108], [9.596, 6.318, 16.328], [1.9, 6.096, 10.215], [7.461, 3.393, 21.862], [10.049, 1.64, 22.961], [4.798, 8.642, 22.953], [5.798, 4.924, 19.171], [10.051, 8.64, 22.958], [8.902, -0.106, 23.386], [6.052, 5.141, 21.378], [3.331, 5.142, 21.573], [2.215, 3.393, 21.865], [8.404, 6.974, 17.955], [4.861, 6.79, 19.364], [0.641, 1.734, 19.329], [10.048, 5.139, 22.96], [6.092, 3.396, 23.337], [9.787, 9.114, 15.036], [6.888, 8.235, 17.448], [0.842, 6.895, 23.327], [7.269, 3.403, 19.719], [4.294, 1.273, 18.389], [2.215, 6.893, 21.857], [9.964, 6.736, 19.284], [8.901, 3.393, 23.389], [3.682, -0.141, 15.898], [0.842, 3.388, 23.334], [5.778, 3.222, 17.482], [0.916, -0.033, 16.429], [3.301, 6.963, 18.06], [2.869, -0.097, 17.614], [1.859, 8.515, 17.846], [7.464, 6.888, 21.858], [7.694, 6.174, 13.908], [3.328, 1.645, 21.577], [6.842, -0.134, 19.687], [9.391, 1.639, 15.848], [10.446, 3.901, 16.381], [0.804, 1.635, 21.379], [6.15, 1.75, 19.176], [8.582, 5.139, 21.567], [7.342, 6.986, 19.732], [6.049, 1.651, 21.377], [7.465, -0.107, 21.859], [3.328, 8.644, 21.565], [0.479, 8.753, 19.197], [6.091, -0.106, 23.326], [8.523, 3.404, 17.403], [5.98, 8.533, 19.266], [8.902, 6.886, 23.386], [2.032, 3.484, 19.698], [8.577, 1.645, 21.572], [3.652, 6.897, 23.384], [7.797, 1.576, 17.804], [4.799, 1.644, 22.963], [2.009, 6.785, 19.775], [2.212, -0.107, 21.859], [1.892, 1.859, 17.78], [3.651, -0.109, 23.384], [7.811, 3.721, 15.371], [0.8, 8.644, 21.373], [6.092, 6.893, 23.33], [8.981, -0.056, 16.932], [7.676, 1.634, 14.65], [3.651, 3.396, 23.394], [4.8, 5.143, 22.963], [0.71, 5.186, 19.342], [6.051, 8.639, 21.37], [3.963, 4.925, 18.052], [4.703, 3.291, 19.764], [1.838, -0.082, 19.71], [0.807, 5.138, 21.38], [9.996, 3.461, 18.91], [0.842, -0.112, 23.333], [8.574, 8.64, 21.576], [3.278, 3.116, 16.136], [5.376, 9.061, 15.869], [1.062, 0.415, 13.918], [4.35, 9.019, 18.205], [7.516, 5.133, 17.799], [3.482, 3.086, 18.313], [3.525, 0.533, 12.018], [5.145, 8.07, 13.965], [9.762, 7.102, 14.144], [3.227, 6.857, 14.262], [9.939, 0.263, 18.846], [5.506, 4.868, 14.831], [5.034, 3.302, 15.8], [1.981, 9.628, 12.323], [1.155, 2.197, 15.417], [3.927, 7.228, 16.208], [6.186, 7.377, 12.303], [8.454, 0.984, 12.994], [9.516, 8.665, 17.768], [5.712, 1.978, 14.827], [7.351, -0.088, 15.66]]}, "notes_on_the_results": {"known_limit": "Where our DFT code holds a lanthanide's 4f shell in the core, it uses pslibrary's PAW files with an added f projector. That projector was set by agreement with VASP, so a repeat in VASP isn't wholly independent. "}, "run_times": ["melt and quench of 2 cells with the learned potential PET-MAD, 64 runs (165 atoms): 1,990 to 5,839 s each on 4 vCPUs (AMD EPYC, Intel Xeon).", "r²SCAN relaxation in our DFT code, 128 runs (165 atoms): 114 to 1,464 s each on 16 vCPUs (AMD EPYC, Intel Xeon).", "HSE06 single point in our DFT code, 4 runs (165 atoms): 517 to 882 s each on 16 vCPUs (AMD EPYC)."]}